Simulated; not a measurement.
{"formula": "SrRu2O8", "space_group": "R-3", "property": "lattice thermal conductivity", "of": {"temperature_K": 300}, "method": {"name": "the phonons' Boltzmann equation with three-phonon, four-phonon and isotope scattering but none by electrons or spins, and wave-like tunnelling between branches, on forces from r²SCAN", "program": "The DFT code, phono3py 4.13 and FourPhonon 1.3, with our own scripts for the force constants", "known_error": "In our tests near 300 K, some in PBEsol, crystals that were too anharmonic for this method or had imaginary modes came out at 0.3 to 4 times the measured value."}, "notes": ["The crystal is taken as perfectly ordered, and any mixing of its elements on one kind of site, as in a solid solution, would usually lower the conductivity, and greatly if their masses differ widely.", "An element's sites are numbered in the order in which the structure lists them.", "The supercells' electrons are smeared by 0.2 eV, which weakens any anomaly that comes from the Fermi surface.", "Wavevectors q are in the reciprocal axes of the conventional cell.", "The remaining notes are on the crystal's structure and ground state.", "Without a U, r²SCAN can turn an insulating oxide or halide with moments into a metal.", "r²SCAN can give a metal moments that are too large, or that the real one lacks, and can choose the wrong order."], "caution": "Some of these results are doubtful; see the notes after them.", "structure": {"cell": {"a": 6.955, "c": 12.511}, "sites": [["Sr", "3a", 0, 0, 0], ["Ru", "6c", 0, 0, 0.3394], ["O", "6c", 0, 0, 0.202], ["O", "18f", 0.0586, 0.2556, 0.6119]], "relaxed_in": "r²SCAN", "starting_structure": "a calculated one from the Alexandria database"}, "values": {"conductivity_W_per_m_K": null}, "ground_state": {"method": "r²SCAN", "program": "dft", "energy_above_hull_meV_per_atom": 84, "magnetic_order": "ferromagnetic"}, "notes_on_the_results": {"notes": ["The conductivity isn't settled, since the calculation gives its phonons a mean width of 11.0% of their frequencies, which is too wide for the method, whose limit is 8%. That width may be the method's error, since the crystal has stiff bonds, with phonons up to 925 cm⁻¹, and where such bonds swing, as in a molecular ion, this method can overstate four-phonon scattering. Without four-phonon scattering, whose calculated rates are unsure once they are so high, the mean width would be 4.5%. The fitted force constants give no imaginary phonon.", "The solution itself came to 0.94 W/(m K), as a mean over directions. That and the figures below may be far off, and count as no values. In our tests, crystals that were too anharmonic mostly came out at 0.4 to 0.9 times their measured conductivities, but CuI at 4 times. The force constants were fitted to the forces in 32 randomly displaced supercells, without the long-range forces of Born charges, which need a gap.", "By direction, the solution came to 0.99 W/(m K) in the plane of a and b, and 0.82 along c.", "The forces are those of the ferromagnetic state that was calculated, at 0 K. Its spins then have less symmetry than the crystal, so the fit averages the force constants over their domains, and misses the harmonic forces by 3.5%. Heat that the spins carry is left out, and so is their scattering of phonons. That scattering would lower the lattice's part, above all where the spins are disordered. In r²SCAN the crystal has no gap, or one of under 0.1 eV. Heat that electrons carry, which is most of a good metal's, is left out, and so is their scattering of phonons. In our test, InAs, InSb and black phosphorus, whose calculated gaps are under 0.1 eV, came within 13% of their measured conductivities. Cu, TiC and θ-TaN came within 15% of the lattice's part in published calculations that have that scattering, but W was 4 times as high. Al was about 2 to 3.5 times as high as published even without it. TiN, HfN, TaC and NbC, which were checked for their high values, were 4 to 9 times as high as published lattice parts.", "The heat capacity is 2.02 MJ/(m³ K). In displacements as large as classical thermal motion's, the cubic forces are 18% of the harmonic ones. The strongest bonds set that figure, which says little of a loosely held atom. Over all the modes, most of which carry little heat, the phonons' widths are on average 11.0% of their frequencies, and would be 4.5% without four-phonon scattering. Four-phonon collisions make 32% of the scattering of those that carry the heat.", "Half of the heat is carried by phonons below 34 cm⁻¹, and nine tenths below 90, in a spectrum that reaches 925 and whose widest gap runs from 322 to 778. Half is carried by free paths of over 6.9 nm, in modes that hold 1.1% of the heat capacity. Half is carried by phonons that are faster than 2.1 km/s, and half by those that live longer than 2.9 ps. These medians follow whichever modes still carry the heat, so more scattering can raise them.", "By frequency, in steps of 20 cm⁻¹ from zero, the shares of the heat are 12, 47, 25, 4, 3, 2, 2 and 1%, with 5% above 160. By branch, counted from the lowest at each wavevector, the first 6 carry 33, 32, 21, 1, 1 and 1%, and the other 27 together 10%.", "These are the 8 modes with the largest shares of the heat on this mesh of 735 wavevectors, each with its number of equivalent wavevectors, its frequency, speed and lifetime, and their joint share: branch 3 at q = (1/7, 0, 0), ×6, 28 cm⁻¹, 3.4 km/s, 5.7 ps, 4.2%; branch 2 at q = (1/7, 0, 0), ×6, 18 cm⁻¹, 2.3 km/s, 12 ps, 3.8%; branch 2 at q = (1/7, 0, 1/5), ×6, 24 cm⁻¹, 3.2 km/s, 5.9 ps, 3.1%; branch 3 at q = (1/7, 0, 1/5), ×6, 31 cm⁻¹, 3.1 km/s, 5.6 ps, 2.7%; branch 3 at q = (0, 1/7, 1/5), ×6, 28 cm⁻¹, 2.9 km/s, 5.6 ps, 2.4%; branch 1 at q = (0, 1/7, 1/5), ×6, 21 cm⁻¹, 2.2 km/s, 9.4 ps, 2.4%; branch 2 at q = (0, 1/7, 1/5), ×6, 25 cm⁻¹, 2.8 km/s, 5.9 ps, 2.3%; branch 1 at q = (1/7, 0, 1/5), ×6, 17 cm⁻¹, 2.1 km/s, 9.8 ps, 2.2%. The modes nearest Γ also stand for the longer waves that the mesh misses, so their shares, and those of the lowest frequencies, depend on the mesh. The four-phonon rates are sampled at random, so the lifetime and share of a mode that is scattered mostly that way can be far off.", "It would be 54% higher without four-phonon scattering, the same with one isotope of each element, and the same by relaxation times, which treat every collision as resisting the flow. Tunnelling between modes gives 33% of it, or 0.31 W/(m K), which is left out of the shares of the heat above. Our own correction for the longest sound waves, which phono3py's mesh samples poorly, gives 8% of the conductivity. In grains of 100 nm, whose walls scatter every phonon, it is 0.87 W/(m K), or 93% as much. Of the heat in those grains, tunnelling aside, half is carried below 36 cm⁻¹ and nine tenths below 99, and the lowest three branches carry 85%. With the bulk crystal's tunnelling, the conductivity within such a grain is 0.93 W/(m K) along a, 0.93 along b and 0.75 along c. Tunnelling isn't calculated again for the mean values without four-phonon scattering, with one isotope of each element and in grains, but is held at 0.31 W/(m K).", "By the fitted force constants, the lowest optical mode at Γ is 71 cm⁻¹, moving the atoms mostly perpendicular to c, with 57% of its kinetic energy on O (34% on O1 and 23% on O2) and 43% on Ru; and the lowest mode of the waves that double the cell, at q = (0, 0, 3/2), is 29 cm⁻¹, moving the atoms mostly perpendicular to c, with 44% of its kinetic energy on Ru, 30% on O (27% on O2) and 27% on Sr. Under 40 cm⁻¹ the fit can be off by tens of cm⁻¹, and can hide a weak instability.", "At 300 K its phonons are strongly damped. Heat then also shifts their frequencies, which is left out, and can change the value by a third or more. The widths and the four-phonon share may be too high, and the conductivity too low, since the crystal has stiff bonds, with phonons up to 925 cm⁻¹, and where such bonds swing, as in a molecular ion, this method can overstate four-phonon scattering.", "A separate calculation of its harmonic spectrum, by frozen waves, found no imaginary mode at its own wavevectors.", "The remaining notes are on the crystal's structure and ground state.", "The crystal's relaxation began in space group C2/c with 22 atoms in the primitive cell, and didn't keep that symmetry, though it ended within 0.03 Å of some that it had lacked.", "The ground state leaves out spin–orbit coupling, which is strong on Ru, and can change or remove the moments, and with them the order and any gap."]}, "run_times": {"this_property": ["Drawing of randomly displaced supercells: 2 s on 4 vCPUs (Intel Xeon).", "r²SCAN single point, 24 runs (spin-polarised): from 2.1 min (132 atoms, 2×2×2 k-mesh) to 8.7 min (220 atoms, 2×2×2 k-mesh) on 16 vCPUs (AMD EPYC), summing to 2.2 h.", "r²SCAN single point, 12 runs (220 atoms, spin-polarised): from 5.8 min (10 k-points) to 7.4 min (12 k-points) on 32 vCPUs (AMD EPYC), summing to 80 min.", "phono3py and FourPhonon, phonon Boltzmann transport with three-phonon scattering and randomly sampled four-phonon processes, after a fit of force constants to given forces (11 atoms, 735 three-phonon q-points): 4.3 min on 16 vCPUs (AMD EPYC).", "Together these used 79 vCPU-hours."]}}